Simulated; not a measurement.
{"formula": "HfZrO4", "space_group": "P2_1", "property": "core-level shift in X-ray photoemission", "of": {"line": "O 1s", "reference": "IrO₂, in space group 136"}, "method": {"name": "r²SCAN without spin–orbit coupling, with a core electron taken out of one atom in a supercell of 48 atoms, and the valence electrons relaxed (ΔSCF). Our own script subtracts the reference crystal's result", "program": "VASP 6.6.1, with our DFT code and pydefect 0.10.1 for a charged supercell's images", "known_error": "In our tests on 16 lines of oxides with a gap, 11 shifts were 0.4 to 1.5 eV above the measured ones, by 1.1 on average, and the others, which were Ti's and those of the narrow-gap Bi₂O₂Se, were up to 0.8 below them."}, "notes": ["The hole leaves the supercell charged. The screening part includes a correction of +0.52 eV for its periodic images, with the electrons' permittivity of 4.8 to 5.0 that our DFT code gives in r²SCAN.", "Counted from the valence band's top, as the known error's measurements of such crystals are too, a shift tells as much of that top as of the atom's charge. Counted from the Fermi level, as most spectra are, the line would lie higher by up to that top's real distance from the conduction band. The top is r²SCAN's, whose error differs between kinds of state, so a small shift between two crystals with unlike tops may be the functional's.", "The sites of O are numbered as the structure lists them, and a value without a site is the mean over its atoms.", "A positive shift is a higher binding energy than the reference's. The initial-state part is from the level's depth in the ground state, and the screening part is positive where the hole is screened less well than in the reference. Satellites, vibrations and surfaces are left out.", "The level's depth is from the crystal's own cell, and the screening part from two runs of the supercell with the same settings, with the hole and without. There the hole's atom is a species of its own, and the others may have softer PAW files.", "The reference was calculated at its measured structure.", "The remaining notes are on the crystal's structure and ground state.", "The gap in r²SCAN is typically 20 to 30% too narrow, by our tests."], "values": {"binding_energy_from_the_valence_band_top_eV": 527.95, "binding_energy_shift_eV": -2.05, "initial_state_part_eV": -3.61, "screening_part_eV": 1.56, "binding_energy_from_the_valence_band_top_by_site_eV": {"O1": 528.17, "O2": 528.19, "O3": 527.73, "O4": 527.73}, "binding_energy_shift_by_site_eV": {"O1": -1.83, "O2": -1.81, "O3": -2.27, "O4": -2.27}, "initial_state_part_by_site_eV": {"O1": -3.4, "O2": -3.41, "O3": -3.77, "O4": -3.83}, "screening_part_by_site_eV": {"O1": 1.57, "O2": 1.6, "O3": 1.5, "O4": 1.56}, "counted_from": "the valence band's top", "reference_counted_from": "the Fermi level"}, "structure": {"cell": {"a": 5.051, "b": 5.078, "c": 5.267, "beta": 90.03}, "sites": [["Hf", "2a", 0.2324, 0, 0.032], ["Zr", "2a", 0.2341, 0.5011, 0.4687], ["O", "2a", 0.0367, 0.2498, 0.7327], ["O", "2a", 0.0386, 0.7501, 0.7709], ["O", "2a", 0.428, 0.1387, 0.3662], ["O", "2a", 0.4338, 0.6433, 0.133]], "relaxed_in": "r²SCAN", "starting_structure": "an ordered model of a disordered alloy, made by putting other elements into a structure from the Materials Project or the Crystallography Open Database and relaxing it with the learned potential PET-OMat"}, "ground_state": {"method": "r²SCAN", "program": "our DFT code", "energy_above_hull_meV_per_atom": 19, "magnetic_order": "none"}, "run_times": {"this_property": ["Our DFT code, r²SCAN DFPT permittivity and Born charges with their ground state (12 atoms, 90 k-points, 90-point k-mesh for the density and further k-points of its own for the field's response): 8 s on 16 vCPUs (AMD EPYC).", "pydefect, image-charge correction: 2 s on 4 vCPUs (AMD EPYC).", "Its runs, timed or not, include those on its reference."]}}